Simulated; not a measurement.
{"title": "The residual resistivity of Cu2Al3 (D513) with Cu on sites of Al, 6.0 for each 100 of all its sites, which is 10% of its Al sites", "composition, at.%": {"Al": 54.0, "Cu": 46.0}, "the perfect crystal": "Cu2Al3 (D513), P-3m1 (164)", "series": ["The residual resistivity of Cu2Al3 (D513) with Cu on sites of Al", "The residual resistivity of Cu2Al3 (D513) with defects, about 6 for each 100 of all the crystal's sites", "The residual resistivity of aluminides with the other element on sites of Al, about 6 for each 100 of all the crystal's sites"], "method": "The Kubo–Greenwood formula, summed by our own script on the levels and velocities of plane-wave PAW DFT in VASP 6.6.1, in r²SCAN, PBEsol and LDA, all on structures that PBEsol relaxed at 400 eV on 2×2×2 k-points. Each method has one self-consistent run on each cell, on 8 other inequivalent k-points, at 400 eV, with a Gaussian smearing of 0.1 eV and the PBE PAW datasets Al and Cu. The runs have no spin, and no moments were tried. A periodic cell conducts perfectly by itself, so each one's conductivity, as a mean over directions, was summed with an added scattering rate η of 0.1 to 0.5 eV (a Lorentzian's half width), and fitted to 1/(ρ + aη) + cη. The result is the cells' mean ρ, and the extrapolation is our own. The atoms are at rest, so it leaves out phonons, as well as grain boundaries, surfaces, spin–orbit coupling and localisation beyond the cell.", "structures found by": "Three supercells of different shapes each had 120 Al and 80 Cu sites. In each, 12 random Al atoms were replaced by Cu. Each cell was shaken and relaxed on the learned potential PET-MAD, and PBEsol then relaxed its atoms and its cell. The disorder is frozen in, and wasn't annealed. We didn't calculate whether the crystal would hold so much, or would hold it in this form, so a real film may instead have other defects, clusters or a second phase.", "our tests": "We compared about 680 of our results with about 3 defects for each 100 sites, in PBEsol, with the dilute limit by another method and program, which they needn't match exactly. In hosts with ample carriers, about 530 defects with no spin gave a median of 0.99 times that limit, with four fifths between 0.78 and 1.22 times, and all between 0.3 and 2.5. Another 70 weak scatterers, whose limit is under 5 µΩ·cm, gave 0.8 to 2.3 times, and 34 that were run with spin 0.2 to 1.9. In semimetals and other hosts with few carriers, 46 gave 0.1 to 3.3 times. That leaves out the cases that we call unresolved and ten whose guests lay in another place, and no larger amount was compared. The functionals share these errors, so their spread is no bound on them.", "lab check": "This method narrowly passed its lab check on crystals. r²SCAN (or PBEsol, for three with moments) was off by a factor of 1.32 on average, where our limit for passing is 1.35, against the measured residual resistivities of 21 crystals with 2 to 26% of vacancies or solutes. It gave 0.6 to 1.3 times the measured value, but 3.5 times for one nitride whose perfect crystal is unstable. It put in the right order all ten pairs that differ only in amount, and whose measured values differ by over 20%. None had interstitials or exchanged atoms, and none was of NiAl, TiN, Ru, Mo, Rh or Ir.", "results": {"r²SCAN": {"the residual resistivity, in µΩ·cm": 13.8, "the same from each cell alone, µΩ·cm": [13.1, 14.3, 14.0], "the same from η of 0.2 to 0.6 eV, µΩ·cm": 15.8, "the same for the perfect crystal, which should give zero, µΩ·cm": 0.6, "states at the Fermi level, per eV and atom": 0.23, "the perfect crystal's states there": 0.16}, "PBEsol": {"the residual resistivity, in µΩ·cm": 12.5, "the same from each cell alone, µΩ·cm": [12.3, 12.9, 12.2], "the same from η of 0.2 to 0.6 eV, µΩ·cm": 14.4, "the same for the perfect crystal, which should give zero, µΩ·cm": 0.8, "states at the Fermi level, per eV and atom": 0.25, "the perfect crystal's states there": 0.21}, "LDA": {"the residual resistivity, in µΩ·cm": 12.4, "the same from each cell alone, µΩ·cm": [12.1, 12.9, 12.1], "the same from η of 0.2 to 0.6 eV, µΩ·cm": 14.3, "the same for the perfect crystal, which should give zero, µΩ·cm": 0.8, "states at the Fermi level, per eV and atom": 0.25, "the perfect crystal's states there": 0.22}}, "the methods' range, as % of their mean": 11, "the resistivity over the number of defects for each 100 of all the sites, µΩ·cm": {"r²SCAN": 2.3, "PBEsol": 2.1, "LDA": 2.1}, "each element's rough share of the states at the Fermi level within the atoms' spheres, in r²SCAN, %": {"Al": 30, "Cu": 70}, "the relaxed cells, in PBEsol": {"density, g/cm³": 5.1, "the perfect crystal's density, g/cm³": 4.76, "swelling over the perfect crystal with as many sites, % by volume (unsure by 0.5 points or more)": -1.9, "the largest principal strain of any cell against the perfect crystal, at equal volumes, % (unsure by up to 2 points)": 0.7, "rms move of the atoms from their sites, Å": 0.1, "shortest and typical distance from an atom of the first element to the nearest of the second, Å": {"Cu–Cu": [2.43, 2.58], "Cu–Al": [2.39, 2.44], "Al–Al": [2.71, 2.77]}}, "the first cell": {"vectors, Å": [[-6.135, 10.662, 4.969], [12.225, 7.074, 0.019], [-2.038, 3.498, -14.777]], "atoms, Å": [["Al", 12.19, 7.11, -0.14], ["Al", -2.07, 5.86, -13.0], ["Al", 0.0, 4.72, -11.59], ["Al", -2.04, 3.52, -9.84], ["Al", -2.05, 5.87, -8.1], ["Al", 0.01, 4.73, -6.67], ["Al", 10.16, 10.63, -4.88], ["Al", -2.07, 5.92, -3.14], ["Al", -0.01, 4.7, -1.73], ["Al", 10.13, 10.56, 0.03], ["Al", -2.09, 5.9, 1.76], ["Al", -2.05, 8.3, -11.55], ["Al", 8.12, 14.13, -9.81], ["Al", -4.01, 9.47, -8.11], ["Al", -2.03, 8.24, -6.63], ["Al", 8.1, 14.15, -4.82], ["Al", -4.15, 9.56, -3.08], ["Al", -1.95, 8.44, -1.73], ["Al", 8.12, 14.18, 0.03], ["Al", -4.03, 9.51, 1.76], ["Al", -1.99, 8.24, 3.23], ["Al", -6.12, 10.62, -9.86], ["Al", -6.1, 12.99, -8.07], ["Al", -4.03, 11.79, -6.66], ["Al", -6.11, 10.63, -4.91], ["Al", -5.97, 12.95, -3.08], ["Al", -6.05, 10.68, -0.14], ["Al", -0.09, 2.26, -3.13], ["Al", -4.09, 11.88, 3.22], ["Al", 2.05, 3.48, -5.03], ["Al", 2.05, 5.87, -3.17], ["Al", 4.08, 4.68, -1.74], ["Al", 2.06, 3.54, 0.08], ["Al", 0.02, 9.42, -13.01], ["Al", 2.1, 8.19, -11.55], ["Al", -0.02, 7.05, -9.84], ["Al", -0.06, 9.43, -8.12], ["Al", 2.12, 8.34, -6.71], ["Al", -0.01, 7.12, -4.78], ["Al", 1.92, 8.3, -1.78], ["Al", -0.01, 7.08, 0.04], ["Al", -0.06, 9.5, 1.76], ["Al", -0.07, 11.81, -11.53], ["Al", -1.96, 13.1, -8.06], ["Al", -0.02, 11.73, -6.63], ["Al", -1.97, 10.57, -4.7], ["Al", -2.17, 12.99, -3.09], ["Al", -0.11, 11.68, -1.73], ["Al", -2.02, 12.91, 1.77], ["Al", 0.11, 11.8, 3.22], ["Al", -4.08, 14.15, -9.85], ["Al", 2.18, 5.77, -12.97], ["Al", -4.02, 14.2, -5.04], ["Al", 2.11, 5.92, -8.11], ["Al", 4.1, 4.69, -6.67], ["Al", 0.0, 14.2, 4.97], ["Al", 4.07, 9.43, -13.01], ["Al", 6.04, 8.17, -11.57], ["Al", 5.95, 8.32, -6.71], ["Al", 4.09, 7.06, -4.89], ["Al", 4.06, 9.56, -3.09], ["Al", 6.11, 8.28, -1.74], ["Al", 4.05, 7.06, -0.01], ["Al", 4.05, 9.43, 1.78], ["Al", 4.17, 11.81, -11.62], ["Al", 2.07, 10.57, -9.69], ["Al", 1.93, 13.03, -8.09], ["Al", 3.99, 11.65, -6.71], ["Al", 1.94, 10.59, -4.74], ["Al", 2.09, 12.93, -3.08], ["Al", 2.08, 10.67, -0.12], ["Al", 2.11, 13.05, 1.76], ["Al", 4.01, 11.76, 3.24], ["Al", -0.14, 16.38, -8.03], ["Al", 2.02, 15.37, -6.61], ["Al", -0.07, 14.21, -5.01], ["Al", -0.06, 16.56, -3.15], ["Al", 2.06, 15.32, -1.67], ["Al", 0.0, 14.19, 0.05], ["Al", 6.14, 5.89, -3.18], ["Al", 2.05, 15.37, 3.24], ["Al", 8.15, 7.08, -4.98], ["Al", 8.27, 9.35, -3.1], ["Al", 8.19, 7.15, 0.0], ["Al", 8.0, 11.83, -11.61], ["Al", 6.04, 10.56, -9.67], ["Al", 6.06, 12.99, -8.04], ["Al", 8.12, 11.79, -6.64], ["Al", 6.09, 10.61, -4.87], ["Al", 5.94, 12.9, -3.09], ["Al", 8.1, 11.79, -1.71], ["Al", 6.08, 10.62, 0.07], ["Al", 6.02, 13.04, 1.76], ["Al", 6.07, 15.18, -11.61], ["Al", 4.04, 14.17, -9.82], ["Al", 4.07, 16.53, -8.07], ["Al", 6.14, 15.36, -6.63], ["Al", 4.04, 14.16, -4.93], ["Al", 4.06, 16.54, -3.12], ["Al", 6.06, 15.28, -1.66], ["Al", 4.07, 16.67, 1.83], ["Al", 6.1, 15.37, 3.22], ["Al", 2.02, 17.69, -9.76], ["Al", 8.13, 9.42, -13.0], ["Al", 4.05, 18.91, -6.61], ["Al", 2.03, 17.71, -4.87], ["Al", 8.13, 9.39, -8.08], ["Al", 10.2, 8.27, -6.67], ["Cu", -2.07, 5.88, -10.59], ["Cu", 0.0, 4.67, -14.03], ["Cu", -2.05, 5.91, -5.65], ["Cu", 0.04, 4.66, -9.1], ["Cu", -2.05, 5.89, -0.72], ["Cu", 0.0, 4.7, -4.17], ["Cu", -4.12, 9.39, -10.58], ["Cu", -0.02, 4.71, 0.77], ["Cu", -4.05, 9.44, -5.62], ["Cu", -2.06, 8.21, -9.08], ["Cu", -4.05, 9.43, -0.68], ["Cu", -2.11, 8.23, -4.15], ["Cu", -6.14, 12.99, -10.57], ["Cu", -2.05, 8.26, 0.76], ["Cu", -6.12, 13.0, -5.61], ["Cu", -4.06, 11.81, -9.07], ["Cu", -4.09, 11.83, -1.7], ["Cu", -0.05, 2.4, -5.62], ["Cu", -4.07, 11.81, -4.21], ["Cu", 0.02, 2.41, -0.7], ["Cu", -4.1, 11.84, 0.78], ["Cu", 2.02, 5.89, -0.74], ["Cu", 4.07, 4.68, -4.17], ["Cu", 0.03, 9.42, -10.58], ["Cu", 4.09, 4.7, 0.78], ["Cu", 0.0, 9.4, -5.67], ["Cu", 2.01, 8.22, -9.12], ["Cu", -0.01, 9.45, -3.17], ["Cu", 0.03, 9.44, -0.65], ["Cu", 2.08, 8.22, -4.2], ["Cu", -2.05, 12.95, -10.54], ["Cu", 2.02, 8.29, 0.76], ["Cu", -2.05, 10.57, -9.85], ["Cu", -2.04, 12.88, -5.59], ["Cu", -0.02, 11.77, -9.08], ["Cu", -2.02, 13.0, -0.67], ["Cu", -0.01, 11.92, -4.15], ["Cu", -2.04, 10.65, 0.05], ["Cu", -2.04, 13.02, 4.24], ["Cu", 0.05, 11.83, 0.77], ["Cu", -2.05, 15.29, -6.62], ["Cu", 2.02, 5.88, -10.56], ["Cu", -2.06, 15.33, -9.13], ["Cu", 2.02, 5.9, -5.66], ["Cu", -2.06, 15.36, -4.14], ["Cu", 4.07, 9.42, -10.57], ["Cu", 6.11, 8.23, -14.01], ["Cu", 4.08, 7.05, -9.85], ["Cu", 4.06, 9.45, -8.09], ["Cu", 4.03, 9.44, -5.56], ["Cu", 6.13, 8.21, -9.12], ["Cu", 4.06, 9.38, -0.69], ["Cu", 6.13, 8.26, -4.18], ["Cu", 2.04, 12.9, -10.56], ["Cu", 6.08, 8.24, 0.72], ["Cu", 2.0, 12.96, -5.62], ["Cu", 4.04, 11.86, -9.12], ["Cu", 4.03, 11.78, -1.71], ["Cu", 2.0, 13.01, -0.68], ["Cu", 4.02, 11.8, -4.23], ["Cu", 0.01, 16.52, -10.53], ["Cu", 4.07, 11.81, 0.78], ["Cu", 0.0, 14.14, -9.82], ["Cu", 0.0, 16.55, -5.6], ["Cu", 2.01, 15.36, -9.05], ["Cu", 6.12, 5.9, -5.68], ["Cu", 2.0, 15.33, -4.12], ["Cu", 6.13, 5.9, -0.73], ["Cu", 2.05, 15.41, 0.8], ["Cu", 10.18, 8.25, -1.72], ["Cu", 8.08, 9.47, -0.69], ["Cu", 10.21, 8.24, -4.23], ["Cu", 6.09, 12.94, -13.0], ["Cu", 6.09, 12.94, -10.49], ["Cu", 10.22, 8.24, 0.75], ["Cu", 6.08, 12.97, -5.62], ["Cu", 8.12, 11.76, -9.08], ["Cu", 6.1, 12.97, -0.67], ["Cu", 8.12, 11.78, -4.13], ["Cu", 4.07, 16.5, -10.58], ["Cu", 8.12, 11.84, 0.75], ["Cu", 4.08, 16.53, -5.63], ["Cu", 6.11, 15.35, -9.07], ["Cu", 4.08, 16.56, -0.67], ["Cu", 6.07, 15.33, -4.11], ["Cu", 4.06, 14.17, 0.01], ["Cu", 4.05, 16.52, 4.27], ["Cu", 6.09, 15.42, 0.8], ["Cu", 8.12, 9.44, -10.57], ["Cu", 4.07, 18.91, -9.05], ["Cu", 8.11, 9.44, -5.64], ["Cu", 4.09, 18.9, -4.11]]}, "run_times": ["relaxations with the learned potential PET-MAD, and not DFT, 4 runs (200 atoms): 20 to 24 s each on 4 vCPUs (Intel Xeon).", "PBEsol relaxation, in VASP, 4 runs (200 atoms): 349 to 1,095 s each on 32 vCPUs (AMD EPYC).", "r²SCAN single point with optical matrix elements, in VASP, 6 runs (200 atoms): 1,611 to 3,579 s each on 32 vCPUs (AMD EPYC, Intel Xeon).", "PBEsol single point with optical matrix elements, in VASP, 6 runs (200 atoms): 1,115 to 1,929 s each on 32 vCPUs (AMD EPYC).", "LDA single point with optical matrix elements, in VASP, 6 runs (200 atoms): 1,143 to 1,581 s each on 32 vCPUs (AMD EPYC, Intel Xeon)."]}